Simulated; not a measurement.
{"formula": "Y3ReO7", "space_group": "C222_1", "property": "infrared spectrum", "method": {"name": "r²SCAN, from the harmonic vibrations at Γ and the Born charges, with those charges from Berry phases, and with the electronic permittivity in HSE06", "program": "dft", "known_error": "In our tests of r²SCAN on 200 measured infrared and Raman lines of 41 crystals, half of the frequencies were within 1.6% and nine in ten within 7%, soft ones worst, but no intensity was compared with a measurement; none of those tests was on a magnet."}, "notes": ["In our tests HSE06's electronic permittivity was 5% below the measured one in MnO, and 7 to 25% below PBEsol+U's in four oxides.", "By symmetry, the optical modes are 14A, seen in Raman spectra alone; and 18B1 + 15B2 + 16B3, seen in both Raman and infrared spectra.", "Only a few kinds of bond are examined in naming a mode's motion, so it may also stretch others.", "The lines are at their harmonic, transverse frequencies. Stability away from Γ wasn't calculated. Intensities are areas, averaged over directions and for a mole of the formula as it's written. A relative one has the largest as 100, and is null where symmetry forbids the line. Brackets give the direction of the field that is absorbed. Only the main shares of the kinetic energy are given.", "The values leave out spin–orbit coupling.", "The remaining notes are on the crystal's structure and ground state.", "The magnetic orders were compared without spin–orbit coupling, which is strong on Re, and can change which is lowest.", "r²SCAN can choose the wrong magnetic order, or give one to a crystal that really has none."], "caution": "The crystal's structure or ground state is in some doubt; see the notes after the results.", "structure": {"cell": {"a": 7.478, "b": 10.467, "c": 7.395}, "sites": [["Y", "4a", 0.0379, 0, 0], ["Y", "8c", 0.2321, 0.2676, 0.7569], ["Re", "4a", 0.502, 0, 0], ["O", "4b", 0, 0.13, 0.25], ["O", "4b", 0, 0.5727, 0.25], ["O", "4b", 0, 0.8631, 0.25], ["O", "8c", 0.1748, 0.3705, 0.038], ["O", "8c", 0.2029, 0.378, 0.4762]], "relaxed_in": "r²SCAN", "starting_structure": "a calculated one from the Materials Cloud three-dimensional crystals database, as copied in the data set Massive Atomic Diversity"}, "values": {"infrared_active_lines": 49, "strongest_line_cm-1": 311, "its_intensity_km_per_mol": 1866, "total_intensity_km_per_mol": 11810, "highest_polar_longitudinal_frequency_cm-1": 813, "lines": [{"frequency_cm-1": 92, "symmetry": "B1 (∥ c)", "relative_intensity": 0, "raman_active": true, "kinetic_energy": "O 56%, Y 41%"}, {"frequency_cm-1": 104, "symmetry": "B2 (∥ b)", "relative_intensity": 0, "raman_active": true, "kinetic_energy": "Y 60%, Re 24%, O 16%"}, {"frequency_cm-1": 106, "symmetry": "B3 (∥ a)", "relative_intensity": 0, "raman_active": true, "kinetic_energy": "Y 79%"}, {"frequency_cm-1": 115, "symmetry": "A", "relative_intensity": null, "raman_active": true, "kinetic_energy": "Y 67%, O 18%"}, {"frequency_cm-1": 120, "symmetry": "A", "relative_intensity": null, "raman_active": true, "kinetic_energy": "Y 68%, Re 29%"}, {"frequency_cm-1": 121, "symmetry": "B1 (∥ c)", "relative_intensity": 1, "raman_active": true, "kinetic_energy": "Y 59%, O 22%, Re 19%"}, {"frequency_cm-1": 123, "symmetry": "B2 (∥ b)", "relative_intensity": 11, "raman_active": true, "kinetic_energy": "O 74%, Y 18%"}, {"frequency_cm-1": 130, "symmetry": "B1 (∥ c)", "relative_intensity": 0, "raman_active": true, "kinetic_energy": "Y 72%"}, {"frequency_cm-1": 145, "symmetry": "B1 (∥ c)", "relative_intensity": 0, "raman_active": true, "kinetic_energy": "Re 62%, O 20%, Y 19%"}, {"frequency_cm-1": 157, "symmetry": "B3 (∥ a)", "relative_intensity": 16, "raman_active": true, "kinetic_energy": "Y 76%, O 18%"}, {"frequency_cm-1": 161, "symmetry": "B1 (∥ c)", "relative_intensity": 0, "raman_active": true, "kinetic_energy": "Y 78%"}, {"frequency_cm-1": 170, "symmetry": "A", "relative_intensity": null, "raman_active": true, "kinetic_energy": "Y 50%, Re 31%, O 19%"}, {"frequency_cm-1": 174, "symmetry": "A", "relative_intensity": null, "raman_active": true, "kinetic_energy": "Y 92%"}, {"frequency_cm-1": 175, "symmetry": "B1 (∥ c)", "relative_intensity": 0, "raman_active": true, "kinetic_energy": "Y 62%, Re 29%"}, {"frequency_cm-1": 185, "symmetry": "B3 (∥ a)", "relative_intensity": 33, "raman_active": true, "kinetic_energy": "Y 50%, O 29%, Re 21%"}, {"frequency_cm-1": 185, "symmetry": "B1 (∥ c)", "relative_intensity": 0, "raman_active": true, "kinetic_energy": "Y 92%"}, {"frequency_cm-1": 197, "symmetry": "B2 (∥ b)", "relative_intensity": 0, "raman_active": true, "kinetic_energy": "Re 83%"}, {"frequency_cm-1": 220, "symmetry": "B2 (∥ b)", "relative_intensity": 15, "raman_active": true, "kinetic_energy": "Y 87%"}, {"frequency_cm-1": 228, "symmetry": "B2 (∥ b)", "relative_intensity": 0, "raman_active": true, "kinetic_energy": "Y 86%"}, {"frequency_cm-1": 234, "symmetry": "B3 (∥ a)", "relative_intensity": 0, "raman_active": true, "kinetic_energy": "Y 87%"}, {"frequency_cm-1": 237, "symmetry": "A", "relative_intensity": null, "raman_active": true, "kinetic_energy": "Y 86%"}, {"frequency_cm-1": 238, "symmetry": "B2 (∥ b)", "relative_intensity": 11, "raman_active": true, "kinetic_energy": "Y 70%, O 18%"}, {"frequency_cm-1": 243, "symmetry": "B1 (∥ c)", "relative_intensity": 0, "raman_active": true, "kinetic_energy": "O 99%"}, {"frequency_cm-1": 272, "symmetry": "B1 (∥ c)", "relative_intensity": 33, "raman_active": true, "kinetic_energy": "O 92%"}, {"frequency_cm-1": 280, "symmetry": "B3 (∥ a)", "relative_intensity": 8, "raman_active": true, "kinetic_energy": "O 63%, Y 31%"}, {"frequency_cm-1": 288, "symmetry": "B2 (∥ b)", "relative_intensity": 0, "raman_active": true, "kinetic_energy": "Y 72%, O 27%"}, {"frequency_cm-1": 296, "symmetry": "B1 (∥ c)", "relative_intensity": 37, "raman_active": true, "kinetic_energy": "O 92%"}, {"frequency_cm-1": 298, "symmetry": "B2 (∥ b)", "relative_intensity": 4, "raman_active": true, "kinetic_energy": "O 87%"}, {"frequency_cm-1": 301, "symmetry": "A", "relative_intensity": null, "raman_active": true, "kinetic_energy": "O 78%"}, {"frequency_cm-1": 310, "symmetry": "B3 (∥ a)", "relative_intensity": 2, "raman_active": true, "kinetic_energy": "O 98%"}, {"frequency_cm-1": 311, "symmetry": "B2 (∥ b)", "relative_intensity": 100, "raman_active": true, "kinetic_energy": "O 75%, Y 24%"}, {"frequency_cm-1": 311, "symmetry": "A", "relative_intensity": null, "raman_active": true, "kinetic_energy": "O 97%"}, {"frequency_cm-1": 330, "symmetry": "B3 (∥ a)", "relative_intensity": 8, "raman_active": true, "kinetic_energy": "O 87%"}, {"frequency_cm-1": 332, "symmetry": "A", "relative_intensity": null, "raman_active": true, "kinetic_energy": "O 82%, Y 16%"}, {"frequency_cm-1": 343, "symmetry": "B1 (∥ c)", "relative_intensity": 12, "raman_active": true, "kinetic_energy": "O 86%"}, {"frequency_cm-1": 348, "symmetry": "A", "relative_intensity": null, "raman_active": true, "kinetic_energy": "O 89%"}, {"frequency_cm-1": 355, "symmetry": "B2 (∥ b)", "relative_intensity": 0, "raman_active": true, "kinetic_energy": "O 98%"}, {"frequency_cm-1": 357, "symmetry": "B3 (∥ a)", "relative_intensity": 16, "raman_active": true, "kinetic_energy": "O 95%"}, {"frequency_cm-1": 372, "symmetry": "B1 (∥ c)", "relative_intensity": 27, "raman_active": true, "kinetic_energy": "O 92%"}, {"frequency_cm-1": 381, "symmetry": "B2 (∥ b)", "relative_intensity": 5, "raman_active": true, "kinetic_energy": "O 82%"}, {"frequency_cm-1": 385, "symmetry": "B3 (∥ a)", "relative_intensity": 71, "raman_active": true, "kinetic_energy": "O 92%"}, {"frequency_cm-1": 394, "symmetry": "B1 (∥ c)", "relative_intensity": 7, "raman_active": true, "kinetic_energy": "O 95%"}, {"frequency_cm-1": 394, "symmetry": "B3 (∥ a)", "relative_intensity": 7, "raman_active": true, "kinetic_energy": "O 95%"}, {"frequency_cm-1": 418, "symmetry": "A", "relative_intensity": null, "raman_active": true, "kinetic_energy": "O 99%"}, {"frequency_cm-1": 427, "symmetry": "B2 (∥ b)", "relative_intensity": 31, "raman_active": true, "kinetic_energy": "O 86%"}, {"frequency_cm-1": 433, "symmetry": "A", "relative_intensity": null, "raman_active": true, "kinetic_energy": "O 99%"}, {"frequency_cm-1": 433, "symmetry": "B3 (∥ a)", "relative_intensity": 16, "raman_active": true, "kinetic_energy": "O 93%"}, {"frequency_cm-1": 451, "symmetry": "B1 (∥ c)", "relative_intensity": 1, "raman_active": true, "kinetic_energy": "O 98%"}, {"frequency_cm-1": 466, "symmetry": "B1 (∥ c)", "relative_intensity": 8, "raman_active": true, "kinetic_energy": "O 99%"}, {"frequency_cm-1": 483, "symmetry": "B2 (∥ b)", "relative_intensity": 6, "raman_active": true, "kinetic_energy": "O 94%"}, {"frequency_cm-1": 491, "symmetry": "B3 (∥ a)", "relative_intensity": 17, "raman_active": true, "kinetic_energy": "O 97%"}, {"frequency_cm-1": 514, "symmetry": "B3 (∥ a)", "relative_intensity": 2, "raman_active": true, "kinetic_energy": "O 97%"}, {"frequency_cm-1": 524, "symmetry": "B1 (∥ c)", "relative_intensity": 23, "raman_active": true, "kinetic_energy": "O 95%", "motion": "stretches Re–O"}, {"frequency_cm-1": 542, "symmetry": "A", "relative_intensity": null, "raman_active": true, "kinetic_energy": "O 99%"}, {"frequency_cm-1": 560, "symmetry": "A", "relative_intensity": null, "raman_active": true, "kinetic_energy": "O 96%", "motion": "stretches Re–O"}, {"frequency_cm-1": 568, "symmetry": "B2 (∥ b)", "relative_intensity": 16, "raman_active": true, "kinetic_energy": "O 96%"}, {"frequency_cm-1": 605, "symmetry": "B3 (∥ a)", "relative_intensity": 19, "raman_active": true, "kinetic_energy": "O 98%", "motion": "stretches Re–O"}, {"frequency_cm-1": 651, "symmetry": "B1 (∥ c)", "relative_intensity": 30, "raman_active": true, "kinetic_energy": "O 98%", "motion": "stretches Re–O"}, {"frequency_cm-1": 661, "symmetry": "B2 (∥ b)", "relative_intensity": 28, "raman_active": true, "kinetic_energy": "O 97%", "motion": "stretches Re–O"}, {"frequency_cm-1": 705, "symmetry": "B3 (∥ a)", "relative_intensity": 7, "raman_active": true, "kinetic_energy": "O 99%", "motion": "stretches Re–O"}, {"frequency_cm-1": 708, "symmetry": "B1 (∥ c)", "relative_intensity": 0, "raman_active": true, "kinetic_energy": "O 98%", "motion": "stretches Re–O"}, {"frequency_cm-1": 784, "symmetry": "A", "relative_intensity": null, "raman_active": true, "kinetic_energy": "O 100%", "motion": "stretches Re–O"}, {"frequency_cm-1": 809, "symmetry": "B3 (∥ a)", "relative_intensity": 1, "raman_active": true, "kinetic_energy": "O 100%", "motion": "stretches Re–O"}]}, "ground_state": {"method": "r²SCAN", "program": "dft", "energy_above_hull_meV_per_atom": 24, "magnetic_order": "antiferromagnetic"}, "notes_on_the_results": {"notes": ["The Born charges, as means over directions and each element's atoms, are 3.95 for Y, 6.08 for Re and −2.56 for O. A line's dipole needn't follow from the mean Born charges, since their principal values run from −4.36 to −1.32 for O.", "The remaining notes are on the crystal's structure and ground state.", "Without a U, the gap in r²SCAN of a compound with moments on an open d shell can be several times too narrow."]}, "run_times": {"this_property": ["r²SCAN finite-difference Γ-point phonons with their ground state (22 atoms, 128 k-points, spin-polarised): 56 min on 16 vCPUs (Intel Xeon).", "r²SCAN single point with Berry-phase polarisation, 37 runs (22 atoms, 180 k-points, spin-polarised): 34 s to 2.3 min each on 16 vCPUs, summing to 48 min.", "HSE06 single point (22 atoms, 32 k-points, spin-polarised): 95 s on 16 vCPUs (Intel Xeon).", "HSE06 DFPT permittivity and Born charges with their ground state (22 atoms, 32 k-points, further k-points of its own for the field's response, spin-polarised): 17 min on 32 vCPUs (Intel Xeon).", "Together these used 37 vCPU-hours."]}}